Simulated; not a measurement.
{"formula": "LiCa2CoN2", "space_group": "P4_2/mnm", "property": "band gap", "method": {"name": "HSE06, without phonons or spin–orbit coupling", "program": "dft", "known_error": "In our tests on 44 magnetic insulators of 3d metals, HSE06 missed the measured gap, mostly an edge of absorption, by 0.7 eV on average, and was usually too wide."}, "notes": ["The least direct gap is taken within one spin.", "HSE06 can open a false gap in a magnetic chalcogenide, pnictide or intermetallic compound of V, Cr, Fe, Co or Ni that is really a metal, or make a real gap far too wide: in one of our tests three times the measured one.", "The remaining notes are on the crystal's structure and ground state.", "r²SCAN can choose the wrong magnetic order, or give one to a crystal that really has none."], "values": {"band_gap_eV": 2.15, "gap_type": "indirect", "valence_top_at": "M", "conduction_bottom_at": "Γ", "least_direct_gap_eV": 2.29, "least_direct_gap_at": "Γ"}, "structure": {"cell": {"a": 5.231, "c": 6.7}, "sites": [["Li", "2a", 0, 0, 0], ["Ca", "4d", 0, 0.5, 0.25], ["Co", "2b", 0, 0, 0.5], ["N", "4f", 0.26, 0.26, 0]], "relaxed_in": "r²SCAN", "starting_structure": "a guess, made by putting other elements into another crystal's structure, and relaxing or resizing it with learned potentials"}, "ground_state": {"method": "r²SCAN", "program": "dft", "energy_above_hull_meV_per_atom": 0, "band_gap_eV": 0.91, "magnetic_order": "ferromagnetic"}, "notes_on_the_results": {"notes": ["Both edges belong to the minority spin."]}, "run_times": {"this_property": ["HSE06 single point with band energies (12 atoms, 48 k-points, bands at 4 k-points, spin-polarised): 38 s on 16 vCPUs (Intel Xeon)."]}}